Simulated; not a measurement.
{"series": "Rh adatoms on α-Al₂O₃(0001), with different endings", "what_changes": "the surface's ending", "about": "These values are gathered from the members' own records, and the series may have further members that aren't given here. A pair of members is compared in the methods that have both. The methods disagree on it if two put it in opposite orders, each by more than any stated margin, and it's otherwise too close to tell if one is within that margin. Signs are counted likewise. A percentage is null where the mean size is within the margin. Agreement between methods doesn't show that they're right.", "quantities": [{"quantity": "adsorption energy, in eV", "methods_and_checks": ["Plane-wave PAW in the DFT code. Sites and paths were searched on a learned potential that was corrected to each member's first method, and were converged in every semilocal one, while any hybrid's values are single points. An adsorption energy is from the clean slab and the free atom, and is negative where the atom binds. Against 26 measured adsorption energies of metal atoms, nearly all on metals, r²SCAN+rVV10's median error is 26% (0.53 eV; always guessing the measured median gives 15%), and it binds too strongly in 21. That misses our mark of 10%."], "members": [{"member": "bare α-Al₂O₃(0001)", "note": "Its own record lists a doubt.", "r²SCAN+rVV10": -2.107, "rev-vdW-DF2": -2.299, "PBEsol": -2.472, "HSE06+D3(BJ)": -1.914}, {"member": "hydroxylated α-Al₂O₃(0001), with 15.3 bridging OH per nm²", "note": "Its own record lists a doubt, and the adatom is only metastable on the surface. The search's lowest site opens no bond of the surface's caps. A separate start, with the atom inside one of the surface's bonds to H, ended with one O–H bond open, 0.42 eV lower in r²SCAN+rVV10. So any barriers are those of a metastable adatom, and the barrier to that reaction wasn't calculated. Any adsorption energy in this series is that of the opened structure.", "r²SCAN+rVV10": -1.545, "rev-vdW-DF2": -1.463, "PBEsol": -1.705}], "agreement": {"margin": 0.02, "all methods": {"on_each_member's_sign": {"agree": 2, "disagree": 0}, "on_each_pair's_order": {"agree": 1, "disagree": 0}}, "rev-vdW-DF2 against r²SCAN+rVV10": {"on_each_member's_sign": {"agree": 2, "disagree": 0}, "on_each_pair's_order": {"agree": 1, "disagree": 0}, "mean_difference": -0.055, "mean_absolute_difference_as_percent_of_the_mean_size": 7.5, "mean_absolute_difference_in_changes_between_members_as_percent_of_their_mean_size": 48.8}, "PBEsol against r²SCAN+rVV10": {"on_each_member's_sign": {"agree": 2, "disagree": 0}, "on_each_pair's_order": {"agree": 1, "disagree": 0}, "mean_difference": -0.262, "mean_absolute_difference_as_percent_of_the_mean_size": 14.4, "mean_absolute_difference_in_changes_between_members_as_percent_of_their_mean_size": 36.5}}}]}